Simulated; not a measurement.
{"formula": "ScCo2Ni4", "space_group": "I4/mmm", "property": "Bader charges", "method": {"name": "r²SCAN, with Bader's analysis of the density", "program": "our DFT code", "known_error": "In our tests on over 100 crystals, our DFT code's and VASP's mean charges of an element differed by 0.01 e in the median, and by about 0.3 e at most, in perchlorates, where our DFT code's match a calculation with all the electrons."}, "notes": ["A Bader charge is not an oxidation state: in a salt it's usually smaller, and in an alloy it also counts how the atoms share the space.", "Our own script averages the atoms' charges, and gives any maximum of the density on a bond between two like atoms of a non-metal or metalloid to those atoms.", "Electrons between the atoms, as in an electride, count as an atom's unless the density has a maximum there.", "The remaining notes are on the crystal's structure and ground state.", "r²SCAN puts the magnetic metals Cr, Fe and Co too low in energy beside many of their compounds, so one that has been made can seem unstable, most of all where that element is among its competing phases.", "r²SCAN can give a metal moments that are too large, or that the real one lacks, and can choose the wrong order."], "structure": {"cell": {"a": 6.042, "c": 4.628}, "sites": [["Sc", "2a", 0, 0, 0], ["Co", "4d", 0, 0.5, 0.25], ["Ni", "8h", 0.3029, 0.3029, 0]], "relaxed_in": "r²SCAN", "starting_structure": "a calculated one from the Alexandria database"}, "values": {"mean_charges_e": {"Sc": 1.61, "Co": 0.03, "Ni": -0.42}, "mean_basin_volumes_Å3": {"Sc": 10.0, "Co": 11.4, "Ni": 12.9}}, "ground_state": {"method": "r²SCAN", "program": "our DFT code", "energy_above_hull_meV_per_atom": 76, "magnetic_order": "ferromagnetic"}, "run_times": {"this_property": ["Our DFT code, r²SCAN single point with Bader charges (7 atoms, 11×11×11 k-mesh, spin-polarised): 87 s on 4 vCPUs (AMD EPYC)."]}}